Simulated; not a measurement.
{"formula": "YVO4", "space_group": "I4_1/amd", "property": "the optical frequencies, with the atoms that move in each", "method": {"name": "lattice dynamics at Γ, starting from the crystal as relaxed in HSE06+D3", "program": "our DFT code", "run_in": "HSE06+D3", "as_run": ["Our DFT code calculated the vibrations at Γ by perturbation theory in HSE06+D3, for the relaxed crystal. The force constants come from a coarser k-mesh than usual, and are corrected by the change that r²SCAN shows between the two."], "in_general": "The harmonic frequencies at the zone centre of the primitive cell are calculated in the ground state's own method and magnetic order, for a metal or an insulator. They leave out the longitudinal shift, anharmonicity and the rest of the zone, so they can't show that a crystal is stable. Against 15 or more crystals' measurements, r²SCAN's and HSE06's highest frequency was typically 2 or 3% off, more if soft. Our DFT code gives the force constants, or VASP the forces on displaced atoms, from which our own scripts take them. The scripts impose the crystal's symmetry and the acoustic sum rule, and find the modes."}, "notes": ["Our DFT code calculated the vibrations at Γ by perturbation theory in HSE06+D3, for the relaxed crystal. The force constants come from a coarser k-mesh than usual, and are corrected by the change that r²SCAN shows between the two."], "structure": {"origin_choice": 2, "cell": {"a": 7.063, "c": 6.234}, "sites": [["Y", "4a", 0, 0.75, 0.125], ["V", "4b", 0, 0.25, 0.375], ["O", "16h", 0, 0.066, 0.2018]], "relaxed_in": "HSE06+D3", "starting_structure": "a measured one from the Crystallography Open Database"}, "values": {"lowest_optical_vibration_at_Γ_in_cm⁻¹": 88, "highest_vibration_at_Γ_without_the_longitudinal_shift_in_cm⁻¹": 955}, "notes_on_the_results": {"notes": ["Optical vibrations at Γ in cm⁻¹, each with the element that has the largest share of its kinetic energy: 88 (100% O), 141 (×2, 44% Y), 162 (85% Y), 166 (×2, 72% O), 181 (100% O), 202 (×2, 41% O), 237 (52% Y), 267 (×2, 45% O), 269 (×2, 81% O), 270 (100% O), 273 (49% O), 320 (×2, 79% O), 361 (100% O), 392 (100% O), 402 (×2, 87% O), 465 (65% O), 470 (100% O), 504 (79% O), 816 (×2, 67% O), 844 (61% O), 851 (67% O), 874 (×2, 70% O), 938 (100% O), 955 (100% O). In a polar crystal these are the transverse frequencies.", "Each element's frequency in cm⁻¹, if one of its atoms moved in every primitive cell, all in step, with the other atoms held, as a root mean square over sites and directions: Y 191, V 532 and O 517. The root mean square of all the frequencies at Γ, with the three acoustic ones as zero, is 481 cm⁻¹."]}, "run_times": {"this_calculation": ["Our DFT code, HSE06+D3 DFPT Γ-point phonons with their ground state (12 atoms, 45 k-points): 5.2 min on 16 vCPUs (AMD EPYC).", "Our DFT code, r²SCAN DFPT Γ-point phonons with their ground state, 2 runs (12 atoms): 48 s (4×4×4 k-mesh) and 53 s (45 k-points) on 16 vCPUs.", "Together these used 1.8 vCPU-hours."]}}